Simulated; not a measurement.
{"formula": "KSbSe2", "space_group": "P-1", "property": "infrared spectrum", "method": {"name": "r²SCAN+rVV10, from the harmonic vibrations at Γ and the Born charges, with the response to a field in r²SCAN", "program": "dft", "known_error": "In our tests of r²SCAN on 200 measured infrared and Raman lines of 41 crystals, half of the frequencies were within 1.6% and nine in ten within 7%, soft ones worst, but no intensity was compared with a measurement."}, "notes": ["By symmetry, the optical modes are 24Ag, seen in Raman spectra alone; and 21Au, seen in infrared spectra alone.", "Only a few kinds of bond are examined in naming a mode's motion, so it may also stretch others.", "The lines are at their harmonic, transverse frequencies. Stability away from Γ wasn't calculated. Intensities are areas, averaged over directions and for a mole of the formula as it's written. A relative one has the largest as 100, and is null where symmetry forbids the line. Only the main shares of the kinetic energy are given.", "The values leave out spin–orbit coupling.", "The remaining notes are on the crystal's structure and ground state.", "The gap in r²SCAN+rVV10 is typically 20 to 30% too narrow, by our tests."], "caution": "Some of these results are doubtful; see the notes after them.", "values": {"infrared_active_lines": 21, "strongest_line_cm-1": 84, "its_intensity_km_per_mol": 184, "total_intensity_km_per_mol": 831, "highest_polar_longitudinal_frequency_cm-1": 237, "lines": [{"frequency_cm-1": 24, "symmetry": "Au", "relative_intensity": 20, "raman_active": false, "kinetic_energy": "Sb 53%, Se 43%"}, {"frequency_cm-1": 29, "symmetry": "Au", "relative_intensity": 0, "raman_active": false, "kinetic_energy": "Se 52%, Sb 32%, K 15%"}, {"frequency_cm-1": 33, "symmetry": "Ag", "relative_intensity": null, "raman_active": true, "kinetic_energy": "Sb 52%, Se 45%"}, {"frequency_cm-1": 36, "symmetry": "Ag", "relative_intensity": null, "raman_active": true, "kinetic_energy": "Sb 49%, Se 40%"}, {"frequency_cm-1": 42, "symmetry": "Ag", "relative_intensity": null, "raman_active": true, "kinetic_energy": "Se 62%, K 26%"}, {"frequency_cm-1": 49, "symmetry": "Ag", "relative_intensity": null, "raman_active": true, "kinetic_energy": "Se 64%, K 21%, Sb 15%"}, {"frequency_cm-1": 53, "symmetry": "Au", "relative_intensity": 2, "raman_active": false, "kinetic_energy": "Se 64%, K 32%"}, {"frequency_cm-1": 54, "symmetry": "Ag", "relative_intensity": null, "raman_active": true, "kinetic_energy": "Se 53%, Sb 33%"}, {"frequency_cm-1": 57, "symmetry": "Ag", "relative_intensity": null, "raman_active": true, "kinetic_energy": "Sb 46%, Se 39%, K 16%"}, {"frequency_cm-1": 57, "symmetry": "Au", "relative_intensity": 1, "raman_active": false, "kinetic_energy": "Se 58%, Sb 22%, K 20%"}, {"frequency_cm-1": 64, "symmetry": "Ag", "relative_intensity": null, "raman_active": true, "kinetic_energy": "Se 48%, Sb 27%, K 25%"}, {"frequency_cm-1": 70, "symmetry": "Au", "relative_intensity": 2, "raman_active": false, "kinetic_energy": "Sb 42%, Se 38%, K 19%"}, {"frequency_cm-1": 84, "symmetry": "Au", "relative_intensity": 100, "raman_active": false, "kinetic_energy": "Sb 46%, Se 38%, K 16%", "motion": "stretches Sb–Se"}, {"frequency_cm-1": 87, "symmetry": "Ag", "relative_intensity": null, "raman_active": true, "kinetic_energy": "K 38%, Se 36%, Sb 26%"}, {"frequency_cm-1": 87, "symmetry": "Au", "relative_intensity": 28, "raman_active": false, "kinetic_energy": "Se 47%, K 29%, Sb 24%"}, {"frequency_cm-1": 89, "symmetry": "Ag", "relative_intensity": null, "raman_active": true, "kinetic_energy": "Se 42%, Sb 37%, K 21%"}, {"frequency_cm-1": 94, "symmetry": "Ag", "relative_intensity": null, "raman_active": true, "kinetic_energy": "K 36%, Sb 32%, Se 32%"}, {"frequency_cm-1": 96, "symmetry": "Au", "relative_intensity": 97, "raman_active": false, "kinetic_energy": "K 50%, Se 35%, Sb 16%"}, {"frequency_cm-1": 98, "symmetry": "Ag", "relative_intensity": null, "raman_active": true, "kinetic_energy": "Se 52%, K 27%, Sb 21%"}, {"frequency_cm-1": 102, "symmetry": "Au", "relative_intensity": 19, "raman_active": false, "kinetic_energy": "K 69%, Se 22%"}, {"frequency_cm-1": 104, "symmetry": "Ag", "relative_intensity": null, "raman_active": true, "kinetic_energy": "Se 53%, K 42%"}, {"frequency_cm-1": 110, "symmetry": "Ag", "relative_intensity": null, "raman_active": true, "kinetic_energy": "Sb 37%, Se 33%, K 30%"}, {"frequency_cm-1": 111, "symmetry": "Au", "relative_intensity": 7, "raman_active": false, "kinetic_energy": "Se 77%, K 16%", "motion": "stretches Sb–Se"}, {"frequency_cm-1": 115, "symmetry": "Au", "relative_intensity": 3, "raman_active": false, "kinetic_energy": "K 61%, Se 23%, Sb 16%"}, {"frequency_cm-1": 122, "symmetry": "Au", "relative_intensity": 24, "raman_active": false, "kinetic_energy": "K 53%, Se 44%"}, {"frequency_cm-1": 124, "symmetry": "Ag", "relative_intensity": null, "raman_active": true, "kinetic_energy": "Se 59%, K 39%"}, {"frequency_cm-1": 126, "symmetry": "Ag", "relative_intensity": null, "raman_active": true, "kinetic_energy": "K 51%, Se 46%"}, {"frequency_cm-1": 130, "symmetry": "Au", "relative_intensity": 6, "raman_active": false, "kinetic_energy": "Se 88%", "motion": "stretches Sb–Se"}, {"frequency_cm-1": 131, "symmetry": "Au", "relative_intensity": 22, "raman_active": false, "kinetic_energy": "K 52%, Se 46%"}, {"frequency_cm-1": 132, "symmetry": "Ag", "relative_intensity": null, "raman_active": true, "kinetic_energy": "K 56%, Se 38%"}, {"frequency_cm-1": 140, "symmetry": "Ag", "relative_intensity": null, "raman_active": true, "kinetic_energy": "K 50%, Se 46%"}, {"frequency_cm-1": 141, "symmetry": "Au", "relative_intensity": 16, "raman_active": false, "kinetic_energy": "K 55%, Se 43%"}, {"frequency_cm-1": 142, "symmetry": "Ag", "relative_intensity": null, "raman_active": true, "kinetic_energy": "Se 79%, K 19%"}, {"frequency_cm-1": 156, "symmetry": "Au", "relative_intensity": 10, "raman_active": false, "kinetic_energy": "Se 63%, Sb 34%", "motion": "stretches Sb–Se"}, {"frequency_cm-1": 156, "symmetry": "Ag", "relative_intensity": null, "raman_active": true, "kinetic_energy": "Se 60%, Sb 31%", "motion": "stretches Sb–Se"}, {"frequency_cm-1": 164, "symmetry": "Au", "relative_intensity": 7, "raman_active": false, "kinetic_energy": "K 61%, Se 39%"}, {"frequency_cm-1": 168, "symmetry": "Ag", "relative_intensity": null, "raman_active": true, "kinetic_energy": "K 66%, Se 34%"}, {"frequency_cm-1": 203, "symmetry": "Au", "relative_intensity": 13, "raman_active": false, "kinetic_energy": "Se 58%, Sb 42%", "motion": "stretches Sb–Se"}, {"frequency_cm-1": 204, "symmetry": "Ag", "relative_intensity": null, "raman_active": true, "kinetic_energy": "Se 57%, Sb 43%", "motion": "stretches Sb–Se"}, {"frequency_cm-1": 208, "symmetry": "Au", "relative_intensity": 45, "raman_active": false, "kinetic_energy": "Se 55%, Sb 45%", "motion": "stretches Sb–Se"}, {"frequency_cm-1": 211, "symmetry": "Ag", "relative_intensity": null, "raman_active": true, "kinetic_energy": "Se 57%, Sb 43%", "motion": "stretches Sb–Se"}, {"frequency_cm-1": 218, "symmetry": "Ag", "relative_intensity": null, "raman_active": true, "kinetic_energy": "Se 62%, Sb 38%", "motion": "stretches Sb–Se"}, {"frequency_cm-1": 224, "symmetry": "Ag", "relative_intensity": null, "raman_active": true, "kinetic_energy": "Se 65%, Sb 35%", "motion": "stretches Sb–Se"}, {"frequency_cm-1": 226, "symmetry": "Au", "relative_intensity": 24, "raman_active": false, "kinetic_energy": "Se 59%, Sb 41%", "motion": "stretches Sb–Se"}, {"frequency_cm-1": 227, "symmetry": "Au", "relative_intensity": 4, "raman_active": false, "kinetic_energy": "Se 61%, Sb 39%", "motion": "stretches Sb–Se"}]}, "structure": {"cell": {"a": 6.435, "b": 6.435, "c": 12.427, "alpha": 99.34, "beta": 99.13, "gamma": 103.32}, "sites": [["K", "2i", 0.063, 0.3236, 0.1538], ["K", "2i", 0.4125, 0.7244, 0.5868], ["Sb", "2i", 0.0772, 0.1989, 0.65], ["Sb", "2i", 0.4897, 0.7742, 0.087], ["Se", "2i", 0.0681, 0.216, 0.4066], ["Se", "2i", 0.1009, 0.2142, 0.8796], ["Se", "2i", 0.4757, 0.8155, 0.8628], ["Se", "2i", 0.493, 0.2524, 0.6753]], "relaxed_in": "r²SCAN+rVV10", "starting_structure": "a measured one from the Crystallography Open Database"}, "ground_state": {"method": "r²SCAN+rVV10", "program": "dft", "energy_above_hull_meV_per_atom": 0, "magnetic_order": "none"}, "notes_on_the_results": {"notes": ["The second strongest line, at 96 cm⁻¹, is 97% as strong as the strongest, so a small error could make them change places.", "The Born charges, as means over directions and each element's atoms, are 1.33 for K, 2.78 for Sb and −2.06 for Se. A line's dipole needn't follow from the mean Born charges, since their principal values run from 0.81 to 5.75 for Sb and from −3.68 to −0.66 for Se."]}, "run_times": {"this_property": ["r²SCAN+rVV10 finite-difference Γ-point phonons with their ground state (16 atoms, 36 k-points): 9.9 min on 16 vCPUs (Intel Xeon).", "r²SCAN DFPT permittivity and Born charges with their ground state (16 atoms, 36 k-points, further k-points of its own for the field's response): 8.1 min on 4 vCPUs (Intel Xeon Platinum 8259CL).", "Together these used 3.2 vCPU-hours."]}}